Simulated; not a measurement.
{"material": "YSn₃ on GaN(10-10)", "family": "contacts to nitride semiconductors", "design": {"semiconductor": "GaN", "face": "(10-10)", "contact": "YSn3"}, "name": "YSn₃ on GaN(10-10)", "semiconductor": "GaN", "semiconductor_face": "(10-10)", "contact": "YSn3", "contact_structure": "relaxed from COD 4343790", "contact_space_group": "Pm-3m", "spin": "none, so any magnetic order is left out", "terminating_element": null, "segregated_element": null, "method": "Periodic cells of alternating semiconductor and contact, each with two interfaces and its own orientation of the contact, which takes the strain. The learned potential PET-MAD chose each cell's endings and arrangement. Our DFT code then relaxed all but the semiconductor's middle in r²SCAN (PAW, 480 eV). A barrier joins r²SCAN's Fermi level to the bulk's HSE06 band edges through the electrostatic potential in that middle, with spin–orbit coupling in the valence edge. It and the interface energy are means of the cell's two interfaces. The interface energy is against the bulk semiconductor and the strained contact, whose strain energy is the learned potential's, at the chemical potentials given, which are in the middle of any range that is left free, and against the pure element for any added atoms. That with no reservoir has each cell at the potentials that favour it least, of those that the two crystals allow. A relaxation has settled once its forces are under 0.12 eV/Å and the next step promises under 0.03 eV, or once they are under 0.35 eV/Å and two steps have gained under 0.03 eV.", "check_against_measurements": {"summary": "This method failed its comparison with measurements on such contacts. Against published electron barriers of 13 contacts on GaN and AlN, it was 1.16 eV off (root mean square), though studies of n-type and p-type layers differ by more than that among themselves. Within one study, the difference between two contacts was 1.00 eV off, which is worse than the 0.42 eV of predicting none. AlGaN₂, BN, most compounds and interface energies are unchecked. That comparison came before the search was made to favour stoichiometric faces, and a rerun of most of its cases was still worse than predicting none. The calculated gaps of GaN and AlN are 3.15 and 5.61 eV, against a measured 3.43 (Liu et al., MRS Proceedings) and 6.02 (Physical Review B 82, 075208, 2010). So these values are this method's, and aren't known to be a real contact's.", "properties": {}}, "notes": ["with one cell, the barrier is that of the arrangement found, and another search could give a different one", "every interface is clean and at 0 K; the search lets the outer 3 to 4 Å of each crystal mix, which for a reactive metal can take up most or all of the contact, as that may be only 11 Å thick", "the search is short and can miss the lowest arrangement, and the barriers have no image lowering or band bending", "the k-mesh is shifted to leave out the zone's centre, so states at a band's very edge aren't sampled; a negative barrier means that the Fermi level lies in the band, and its size is rough", "VASP supplied the band edges' small steps from the k-mesh to the true extrema, and the spin–orbit shift", "in choosing the cells, any more or less N than a stoichiometric face has was priced at whichever end of the semiconductor's range of chemical potentials favours it least"], "electron_barrier_eV": 1.09, "hole_barrier_eV": 2.06, "hse06_band_gap_eV": 3.15, "interface_energy_J_per_m2": 0.4, "interface_energy_with_no_reservoir_J_per_m2": 1.0, "values_are": "means over the cells", "cells_without_a_result": 0, "barrier_standard_error_eV": 0.27, "barrier_standard_error_is": "from the 0.27 eV by which such a contact's cells usually scatter", "chemical_potentials_against_the_elements_eV": {"Ga": -0.65, "N": -0.65, "Y": -1.0, "Sn": -0.33}, "cells": [{"contact_face": "(100)", "contact_strains_percent": [4.3, -4.0], "area_angstrom2": 66.2, "formula": "Ga60N63Sn30Y13", "electron_barrier_eV": 1.09, "hole_barrier_eV": 2.06, "interface_energy_J_per_m2": 0.4, "k_mesh": [4, 4, 1], "largest_force_eV_per_angstrom": 0.049, "relaxation_settled": true, "thickest_mixed_layer_angstrom": 0.0, "contact_atoms": 43, "contact_atoms_over_3.6_angstrom_from_the_semiconductors": 30, "structure_from_the_learned_potential": {"lattice_angstrom": [[-6.377, 0.0, 0.0], [-3.188, -10.388, 0.0], [-0.532, 2.713, 38.83]], "species": ["Sn", "Sn", "Sn", "Sn", "Sn", "Sn", "Sn", "Sn", "Sn", "Y", "Y", "Y", "Y", "N", "N", "N", "N", "Ga", "Ga", "Ga", "Ga", "N", "Ga", "N", "N", "N", "Ga", "N", "N", "N", "Ga", "Ga", "Ga", "Ga", "N", "N", "N", "Ga", "N", "N", "Ga", "Ga", "Ga", "Ga", "N", "Ga", "N", "Ga", "N", "Ga", "N", "Ga", "N", "Ga", "N", "Ga", "N", "Ga", "N", "Ga", "N", "Ga", "N", "Ga", "N", "Ga", "N", "Ga", "N", "Ga", "N", "Ga", "N", "Ga", "N", "Ga", "N", "Ga", "N", "Ga", "N", "Ga", "N", "Ga", "N", "Ga", "N", "Ga", "N", "Ga", "N", "Ga", "N", "Ga", "N", "Ga", "N", "Ga", "N", "Ga", "N", "Ga", "N", "Ga", "N", "Ga", "N", "Ga", "Ga", "Ga", "N", "Ga", "N", "N", "N", "N", "N", "Ga", "Ga", "Ga", "Ga", "N", "N", "Ga", "Ga", "N", "N", "N", "N", "Ga", "Ga", "Ga", "Ga", "N", "N", "N", "Y", "Y", "Sn", "Sn", "Y", "Sn", "Sn", "Sn", "Sn", "Sn", "Sn", "Sn", "Y", "Y", "Y", "Sn", "Sn", "Sn", "Sn", "Sn", "Sn", "Sn", "Sn", "Sn", "Y", "Y", "Y", "Sn", "Sn", "Sn"], "cartesian_positions_angstrom": [[-2.662, -5.656, -15.188], [-2.714, -8.821, -15.159], [-5.839, -8.719, -15.197], [-5.841, -1.804, -14.93], [-2.522, -1.53, -14.349], [-5.362, -4.882, -13.784], [-4.649, 0.117, -12.85], [-4.423, -7.651, -12.673], [-2.546, -4.118, -12.72], [-7.644, -7.168, -12.483], [-6.316, -2.404, -11.86], [-4.861, -10.079, -10.6], [-4.733, -5.231, -10.49], [-1.48, -1.982, -10.258], [-7.948, -7.124, -10.23], [-4.795, -7.456, -10.217], [-4.842, -2.102, -10.126], [-7.968, -5.176, -10.064], [-4.839, -0.159, -9.999], [-3.111, -2.574, -9.301], [-3.138, -7.818, -9.242], [-3.164, -9.757, -9.184], [-6.424, -7.811, -9.208], [-6.406, -4.546, -9.179], [-6.502, -9.767, -9.184], [-3.121, -4.52, -9.164], [-6.425, -2.607, -9.047], [-3.175, -1.969, -7.411], [-3.179, -7.156, -7.403], [-6.384, -7.162, -7.383], [-3.176, -5.193, -7.345], [-3.198, -0.016, -7.346], [-6.389, 0.016, -7.336], [-6.376, -5.21, -7.333], [-6.382, -1.941, -7.288], [-4.798, -9.742, -6.446], [-4.777, -4.559, -6.444], [-4.778, -7.787, -6.457], [-1.59, -4.56, -6.421], [-7.976, -9.755, -6.424], [-4.756, -2.601, -6.437], [-7.975, -7.801, -6.438], [-1.614, -2.603, -6.414], [-1.593, -5.199, -4.583], [-7.972, -7.152, -4.608], [-4.782, -5.194, -4.591], [-4.782, -7.15, -4.617], [-7.971, -10.391, -4.586], [-4.776, -1.959, -4.605], [-4.784, -10.381, -4.592], [-1.6, -1.95, -4.595], [-3.188, -7.789, -3.682], [-3.188, -9.746, -3.682], [-6.377, -7.789, -3.682], [-6.377, -9.746, -3.682], [-6.377, -2.595, -3.682], [-6.377, -4.552, -3.682], [-3.188, -2.595, -3.682], [-3.188, -4.552, -3.682], [-6.377, -5.192, -1.841], [-6.377, -7.148, -1.841], [-3.188, -5.192, -1.841], [-3.188, -7.148, -1.841], [-6.377, -10.386, -1.841], [-3.188, -1.955, -1.841], [-3.188, -10.386, -1.841], [-6.377, -1.955, -1.841], [-7.971, -7.789, -0.92], [-7.971, -9.746, -0.92], [-4.783, -7.789, -0.92], [-4.783, -9.746, -0.92], [-4.783, -2.595, -0.92], [-4.783, -4.552, -0.92], [-1.594, -2.595, -0.92], [-1.594, -4.552, -0.92], [-4.783, -5.192, 0.92], [-4.783, -7.148, 0.92], [-1.594, -5.192, 0.92], [-7.971, -7.148, 0.92], [-4.783, -10.386, 0.92], [-1.594, -1.955, 0.92], [-7.971, -10.386, 0.92], [-4.783, -1.955, 0.92], [-6.377, -7.789, 1.841], [-6.377, -9.746, 1.841], [-3.188, -7.789, 1.841], [-3.188, -9.746, 1.841], [-3.188, -2.595, 1.841], [-3.188, -4.552, 1.841], [-6.377, -2.595, 1.841], [-6.377, -4.552, 1.841], [-3.188, -5.192, 3.682], [-3.188, -7.148, 3.682], [-6.377, -5.192, 3.682], [-6.377, -7.148, 3.682], [-3.188, -10.386, 3.682], [-6.377, -1.955, 3.682], [-6.377, -10.386, 3.682], [-3.188, -1.955, 3.682], [-4.782, -7.784, 4.59], [-4.783, -9.741, 4.585], [-7.971, -7.783, 4.593], [-7.972, -9.74, 4.595], [-1.594, -2.603, 4.593], [-1.594, -4.558, 4.627], [-4.782, -2.597, 4.583], [-4.783, -4.552, 4.616], [-1.594, -0.014, 6.395], [-4.782, 0.009, 6.421], [-4.782, -5.186, 6.455], [-4.782, -1.949, 6.422], [-7.971, -5.189, 6.472], [-7.971, -7.143, 6.438], [-4.782, -7.134, 6.437], [-1.594, -1.974, 6.439], [-3.206, -9.722, 7.308], [-6.36, -9.722, 7.308], [-3.196, -7.768, 7.345], [-6.367, -7.768, 7.345], [-6.35, -2.599, 7.348], [-3.213, -2.6, 7.347], [-3.205, -4.561, 7.421], [-6.36, -4.56, 7.421], [-0.058, 0.044, 9.115], [-3.131, 0.044, 9.114], [-3.196, -1.918, 9.156], [-6.37, -1.918, 9.158], [-3.155, -7.184, 9.207], [-6.411, -7.184, 9.207], [-3.194, -5.222, 9.272], [-6.367, -5.222, 9.273], [-1.594, -2.593, 9.894], [-7.971, -7.961, 10.016], [-7.971, -9.898, 10.048], [-1.593, -4.492, 10.115], [-4.783, -9.872, 10.2], [-4.783, -7.673, 10.662], [-4.781, -1.744, 10.724], [-4.787, -4.706, 11.801], [-1.597, -0.755, 12.008], [-1.602, -4.446, 12.355], [-7.969, -7.665, 12.688], [-3.191, -9.719, 14.06], [-6.366, -9.718, 14.065], [-3.274, -2.706, 14.498], [-6.303, -2.701, 14.487], [-6.294, -6.096, 14.658], [-3.317, -6.101, 14.623], [-4.765, -8.376, 16.711], [-1.646, -4.426, 17.075], [-4.78, -0.637, 16.638], [-7.96, -7.798, 16.734], [-4.826, -4.232, 16.957], [-1.591, -1.191, 16.717], [-6.387, -9.728, 19.173], [-3.296, -6.415, 18.995], [-6.39, -2.533, 19.22], [-6.342, -6.387, 19.021], [-3.273, -2.504, 19.177], [-3.182, -9.737, 19.203], [-4.827, -8.031, 21.445], [-1.737, -4.624, 21.115], [-4.784, -0.792, 21.662], [-7.986, -7.908, 21.446], [-4.93, -4.409, 21.356], [-1.6, -1.105, 21.714]]}, "structure_relaxed_in_r2scan": {"lattice_angstrom": [[-6.377, 0.0, 0.0], [-3.188, -10.388, 0.0], [-0.618, 2.582, 39.023]], "species": ["Sn", "Sn", "Sn", "Sn", "Sn", "Sn", "Sn", "Sn", "Sn", "Y", "Y", "Y", "Y", "N", "N", "N", "N", "Ga", "Ga", "Ga", "Ga", "N", "Ga", "N", "N", "N", "Ga", "N", "N", "N", "Ga", "Ga", "Ga", "Ga", "N", "N", "N", "Ga", "N", "N", "Ga", "Ga", "Ga", "Ga", "N", "Ga", "N", "Ga", "N", "Ga", "N", "Ga", "N", "Ga", "N", "Ga", "N", "Ga", "N", "Ga", "N", "Ga", "N", "Ga", "N", "Ga", "N", "Ga", "N", "Ga", "N", "Ga", "N", "Ga", "N", "Ga", "N", "Ga", "N", "Ga", "N", "Ga", "N", "Ga", "N", "Ga", "N", "Ga", "N", "Ga", "N", "Ga", "N", "Ga", "N", "Ga", "N", "Ga", "N", "Ga", "N", "Ga", "N", "Ga", "N", "Ga", "N", "Ga", "Ga", "Ga", "N", "Ga", "N", "N", "N", "N", "N", "Ga", "Ga", "Ga", "Ga", "N", "N", "Ga", "Ga", "N", "N", "N", "N", "Ga", "Ga", "Ga", "Ga", "N", "N", "N", "Y", "Y", "Sn", "Sn", "Y", "Sn", "Sn", "Sn", "Sn", "Sn", "Sn", "Sn", "Y", "Y", "Y", "Sn", "Sn", "Sn", "Sn", "Sn", "Sn", "Sn", "Sn", "Sn", "Y", "Y", "Y", "Sn", "Sn", "Sn"], "cartesian_positions_angstrom": [[-2.813, -5.606, -15.202], [-2.623, -8.817, -15.19], [-5.786, -8.717, -15.308], [-5.774, -1.78, -14.914], [-2.54, -1.716, -14.541], [-5.476, -4.831, -13.72], [-4.454, 0.055, -12.922], [-4.476, -7.592, -12.814], [-2.456, -4.211, -12.748], [-7.726, -7.209, -12.515], [-6.314, -2.36, -11.876], [-4.845, -10.018, -10.579], [-4.727, -5.252, -10.49], [-1.48, -1.945, -10.245], [-7.954, -7.129, -10.234], [-4.798, -7.441, -10.141], [-4.83, -2.101, -10.128], [-7.986, -5.185, -10.068], [-4.826, -0.152, -10.056], [-3.103, -2.558, -9.305], [-3.134, -7.805, -9.225], [-3.131, -9.747, -9.182], [-6.436, -7.803, -9.2], [-6.415, -4.543, -9.19], [-6.503, -9.764, -9.179], [-3.128, -4.51, -9.154], [-6.422, -2.599, -9.067], [-3.174, -1.959, -7.401], [-3.174, -7.143, -7.378], [-6.393, -7.153, -7.363], [-3.178, -5.182, -7.347], [-3.201, -0.011, -7.354], [-6.376, 0.016, -7.35], [-6.384, -5.202, -7.351], [-6.379, -1.938, -7.292], [-4.791, -9.736, -6.453], [-4.785, -4.553, -6.446], [-4.78, -7.782, -6.462], [-1.589, -4.549, -6.418], [-7.974, -9.748, -6.417], [-4.757, -2.597, -6.446], [-7.976, -7.796, -6.43], [-1.612, -2.595, -6.422], [-1.593, -5.196, -4.59], [-7.972, -7.149, -4.596], [-4.783, -5.193, -4.6], [-4.782, -7.15, -4.612], [-7.971, -10.391, -4.591], [-4.777, -1.96, -4.603], [-4.784, -10.379, -4.603], [-1.599, -1.948, -4.593], [-3.188, -7.789, -3.682], [-3.188, -9.746, -3.682], [-6.377, -7.789, -3.682], [-6.377, -9.746, -3.682], [-6.377, -2.595, -3.682], [-6.377, -4.552, -3.682], [-3.188, -2.595, -3.682], [-3.188, -4.552, -3.682], [-6.377, -5.192, -1.841], [-6.377, -7.148, -1.841], [-3.188, -5.192, -1.841], [-3.188, -7.148, -1.841], [-6.377, -10.386, -1.841], [-3.188, -1.955, -1.841], [-3.188, -10.386, -1.841], [-6.377, -1.955, -1.841], [-7.971, -7.789, -0.92], [-7.971, -9.746, -0.92], [-4.783, -7.789, -0.92], [-4.783, -9.746, -0.92], [-4.783, -2.595, -0.92], [-4.783, -4.552, -0.92], [-1.594, -2.595, -0.92], [-1.594, -4.552, -0.92], [-4.783, -5.192, 0.92], [-4.783, -7.148, 0.92], [-1.594, -5.192, 0.92], [-7.971, -7.148, 0.92], [-4.783, -10.386, 0.92], [-1.594, -1.955, 0.92], [-7.971, -10.386, 0.92], [-4.783, -1.955, 0.92], [-6.377, -7.789, 1.841], [-6.377, -9.746, 1.841], [-3.188, -7.789, 1.841], [-3.188, -9.746, 1.841], [-3.188, -2.595, 1.841], [-3.188, -4.552, 1.841], [-6.377, -2.595, 1.841], [-6.377, -4.552, 1.841], [-3.188, -5.192, 3.682], [-3.188, -7.148, 3.682], [-6.377, -5.192, 3.682], [-6.377, -7.148, 3.682], [-3.188, -10.386, 3.682], [-6.377, -1.955, 3.682], [-6.377, -10.386, 3.682], [-3.188, -1.955, 3.682], [-4.783, -7.784, 4.598], [-4.783, -9.74, 4.579], [-7.971, -7.784, 4.599], [-7.971, -9.741, 4.594], [-1.594, -2.602, 4.6], [-1.594, -4.557, 4.618], [-4.783, -2.595, 4.593], [-4.783, -4.55, 4.606], [-1.595, -0.013, 6.398], [-4.783, 0.007, 6.43], [-4.784, -5.185, 6.453], [-4.783, -1.949, 6.427], [-7.972, -5.188, 6.475], [-7.973, -7.139, 6.434], [-4.785, -7.133, 6.437], [-1.594, -1.97, 6.436], [-3.207, -9.723, 7.305], [-6.36, -9.723, 7.306], [-3.197, -7.77, 7.351], [-6.373, -7.771, 7.352], [-6.356, -2.6, 7.36], [-3.21, -2.599, 7.361], [-3.206, -4.559, 7.405], [-6.362, -4.56, 7.407], [-0.065, 0.047, 9.123], [-3.124, 0.047, 9.124], [-3.188, -1.918, 9.159], [-6.374, -1.918, 9.157], [-3.158, -7.18, 9.2], [-6.417, -7.181, 9.202], [-3.201, -5.219, 9.266], [-6.364, -5.219, 9.271], [-1.592, -2.602, 9.934], [-7.975, -7.952, 10.042], [-7.972, -9.888, 10.034], [-1.597, -4.51, 10.097], [-4.782, -9.844, 10.206], [-4.786, -7.668, 10.66], [-4.783, -1.739, 10.719], [-4.785, -4.686, 11.794], [-1.591, -0.788, 12.032], [-1.604, -4.529, 12.358], [-8.0, -7.739, 12.742], [-3.204, -9.778, 14.128], [-6.366, -9.772, 14.102], [-3.204, -2.773, 14.56], [-6.337, -2.781, 14.57], [-6.299, -6.055, 14.74], [-3.273, -6.052, 14.718], [-4.744, -8.344, 16.76], [-1.632, -4.424, 17.205], [-4.739, -0.748, 16.668], [-7.947, -7.848, 16.73], [-4.819, -4.367, 17.114], [-1.576, -1.178, 16.809], [-6.366, -9.749, 19.236], [-3.279, -6.415, 19.141], [-6.384, -2.605, 19.389], [-6.377, -6.412, 19.15], [-3.24, -2.553, 19.323], [-3.155, -9.782, 19.231], [-4.717, -8.145, 21.582], [-1.768, -4.62, 21.352], [-4.74, -0.797, 21.779], [-7.906, -7.976, 21.518], [-4.95, -4.56, 21.456], [-1.57, -1.159, 21.867]]}}], "notes_on_the_results": {"notes": ["the search could add or remove atoms at the chemical potentials given, as if from a reservoir, and the interface energy includes what that gained; had the two crystals been their only source, with pure elements left over, the same cells would give 1.00 J/m², or less if those elements reacted in turn"]}, "run_times": ["structure search with the learned potential PET-MAD (166 atoms): 439 s on 16 vCPUs (Intel Xeon).", "r²SCAN relaxation in our DFT code (166 atoms): 298 s on 16 vCPUs (AMD EPYC).", "r²SCAN single point in our DFT code (166 atoms): 1,067 s on 16 vCPUs (AMD EPYC)."]}